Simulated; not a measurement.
{"formula": "La3RhPt2In3", "space_group": "P-62m", "property": "electric field gradients and quadrupole couplings", "method": {"name": "r²SCAN", "program": "dft", "known_error": "These runs use's own PAW data, which differ from the ground state's."}, "notes": ["The gradients are for atoms at rest. Vzz is the tensor's principal value of largest size. A coupling is the size of eQVzz/h, for the isotope's tabulated quadrupole moment Q (Stone, IAEA, INDC(NDS)-0833, 2021).", "Spin–orbit coupling is left out, which can move the gradients at and beside Pt and In. In our tests it moved some heavy elements' by next to nothing, and Bi's in Bi₂Se₃ by over half.", "We haven't compared a gradient at Pt with measurement, so the known error doesn't cover it."], "caution": "Some of these results are doubtful; see the notes after them.", "values": {"sites": {"La": {"Vzz_1e21_V_per_m2": 3.59, "asymmetry": 0.86, "isotope": "139La", "quadrupole_coupling_size_MHz": 17.9, "highest_NQR_line_MHz": 3.53}, "Rh": {"Vzz_1e21_V_per_m2": 4.0, "asymmetry": 0.0}, "Pt": {"Vzz_1e21_V_per_m2": 36.8, "asymmetry": 0.0, "Vzz_axis": "along c"}, "In": {"Vzz_1e21_V_per_m2": 3.61, "asymmetry": 0.95, "isotope": "115In", "quadrupole_coupling_size_MHz": 67.4, "highest_NQR_line_MHz": 10.4}}}, "structure": {"cell": {"a": 7.765, "c": 4.106}, "sites": [["La", "3f", 0.4135, 0, 0], ["Rh", "1a", 0, 0, 0], ["Pt", "2d", "1/3", "2/3", 0.5], ["In", "3g", 0.7585, 0, 0.5]], "relaxed_in": "r²SCAN", "starting_structure": "a calculated one from the Open Quantum Materials Database"}, "ground_state": {"method": "r²SCAN", "program": "dft", "energy_above_hull_meV_per_atom": 0, "magnetic_order": "none"}, "notes_on_the_results": {"notes": ["By Löwdin's projections in the DFT code, Pt's d orbitals hold 9.01 electrons, and dxy + dx²−y² − (dxz + dyz)/2 − dz² is +0.01, with z along the axis of Vzz. These counts move charge from anions to cations, so they compare only between sites with like neighbours, and to about 0.03 electron. A positive imbalance makes Vzz more positive, but uneven p orbitals, which aren't counted, often outweigh it.", "The gradient at Pt is what is left of large parts that cancel.", "At La, Rh and In, a coarser mesh of k-points may change the gradient by up to a quarter, or by 0.04 × 10²¹ V/m² where it is small.", "Where the asymmetry is near 1, Vzz's sign and axis say little."]}, "run_times": {"this_property": ["r²SCAN single point with electric field gradients (9 atoms, 2,420 k-points): 87 s on 4 vCPUs (Intel Xeon).", "r²SCAN single point with electric field gradients on a coarser k-mesh as a check (9 atoms, 1,024 k-points): 67 s on 4 vCPUs (Intel Xeon).", "r²SCAN single point (9 atoms, 588 k-points): 39 s on 4 vCPUs (AMD EPYC).", "Together these used 13 vCPU-minutes."]}}